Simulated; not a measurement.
{"formula": "Cs2CdCrS4", "space_group": "Fddd", "property": "relaxed structure and formation energy", "method": {"name": "r²SCAN+rVV10", "program": "dft"}, "notes": ["A learned potential took the relaxation's first steps, and DFT finished it. No distortion of lower symmetry was looked for, except any that an order of spins or orbitals brings, so the crystal may be unstable against one.", "The hull is built from a list of measured and predicted phases of these elements, in the same method. Most of those were relaxed by a learned potential and then loosely by DFT, which in a few left the potential's cell as it was.", "In our tests the cohesive energies of 22 transition metals missed by 0.4 eV per atom on average, and a compound carries its elements' errors in proportion.", "Our list of phases has no other structure of this formula, so none was compared.", "Its gap is called direct or indirect in the zone of the magnetic cell, which is twice as large as the crystal's primitive cell and folds its bands.", "Without a U, the gap in r²SCAN+rVV10 of a compound with moments on an open d shell can be several times too narrow.", "r²SCAN+rVV10 can choose the wrong magnetic order, or give one to a crystal that really has none."], "structure": {"origin_choice": 2, "cell": {"a": 5.992, "b": 13.643, "c": 24.238}, "sites": [["Cs", "16g", 0.125, 0.125, 0.3014], ["Cd", "8a", 0.125, 0.125, 0.125], ["Cr", "8b", 0.125, 0.125, 0.625], ["S", "32h", 0.0854, 0.2807, 0.8227]], "relaxed_in": "r²SCAN+rVV10", "before_relaxation": {"source": "a calculated one from the Alexandria database", "space_group": "Fddd", "origin_choice": 2, "cell": {"a": 6.052, "b": 14.214, "c": 24.911}, "sites": [["Cs", "16g", 0.125, 0.125, 0.3025], ["Cd", "8a", 0.125, 0.125, 0.125], ["Cr", "8b", 0.125, 0.125, 0.625], ["S", "32h", 0.0832, 0.2834, 0.824]]}}, "values": {"formation_energy_eV_per_atom": -1.069, "energy_above_hull_meV_per_atom": 77, "cohesive_energy_eV_per_atom": 3.44, "band_gap_eV": 1.29, "gap_is_direct": true, "least_direct_gap_eV": 1.29, "density_g_per_cm3": 3.74, "volume_Å3_per_atom": 30.96, "magnetic_order": "antiferromagnetic", "kind_of_order_is_decided_in_this_method": true, "net_moment_μB_per_formula_unit": 0.0, "dimensions_of_bonding": 3, "is_polar": false, "nearest_neighbours_Å": {"Cr–S": 2.2, "Cd–S": 2.51, "Cs–S": 3.52}, "neighbours": {"Cs": "8 S at 3.52 to 3.90 Å", "Cd": "4 S at 2.51 Å and 2 Cr at 3.00 Å [CdS₄ tetrahedron, angles 92 to 119°]", "Cr": "4 S at 2.20 Å and 2 Cd at 3.00 Å [CrS₄ tetrahedron]", "S": "1 Cr at 2.20 Å, 1 Cd at 2.51 Å (Cr–S–Cd 79°) and 4 Cs at 3.52 to 3.90 Å"}, "lowest_mixture_of_other_formulas": [{"formula": "CsCr3S5", "space_group": "C2/m", "share_of_atoms": 0.375, "formation_energy_eV_per_atom": -1.2, "structure_is_by_analogy": true}, {"formula": "Cs2Cd3S4", "space_group": "Ibam", "share_of_atoms": 0.234, "formation_energy_eV_per_atom": -1.071, "structure_is_by_analogy": true}, {"formula": "Cs2CdS2", "space_group": "Ibam", "share_of_atoms": 0.234, "formation_energy_eV_per_atom": -1.222, "structure_is_from": "OQMD"}, {"formula": "Cs2S3", "space_group": "Cmc2_1", "share_of_atoms": 0.156, "formation_energy_eV_per_atom": -1.021, "structure_is_from": "the Materials Project"}], "energy_above_that_mixture_meV_per_atom": 77}, "notes_on_the_results": {"notes": ["Through its 4 S, Cd shares edges with 2 Cr. Through its 4 S, Cr shares edges with 2 Cd. That count leaves out Cs.", "The formation energy is relative to bcc Cs, hcp Cd, antiferromagnetic bcc Cr and orthorhombic S₈."], "on_the_method": {"known_error": "On compounds with a large volume per atom in our tests, it missed measured formation enthalpies by 0.06 eV per atom and volumes by 1.7% on average. Its competing phases and elements may have used any of our builds. Put on one zero, their energies agreed within 0.13 meV per atom in nine of ten, but about one magnetic run in fifty ended in another state."}}, "run_times": {"relaxation_and_ground_state": ["The learned potential PET-OMat, first guess at the structure, which DFT may not use (16 atoms): 9 s on 4 vCPUs (AMD EPYC).", "r²SCAN+rVV10 single point, 5 runs (16 atoms): from 16 s (20 k-points, light settings) to 39 s (20 k-points, spin-polarised, light settings) on 4 vCPUs (Intel Xeon), summing to 2.4 min.", "r²SCAN+rVV10 single point, 7 runs (spin-polarised): from 12 s (32 atoms, 12 k-points, light settings) to 63 s (32 atoms, 60 k-points) on 16 vCPUs (Intel Xeon), summing to 2.9 min.", "r²SCAN+rVV10 relaxation (16 atoms, 20 k-points, spin-polarised, 6 steps): 22 s on 16 vCPUs (Intel Xeon).", "r²SCAN+rVV10 single point with band energies, 3 runs (32 atoms, 60 k-points, spin-polarised): from 1.7 min (bands at 24 k-points) to 3.9 min (bands at 82 k-points) on 16 vCPUs (Intel Xeon), summing to 9.1 min.", "Together these used 3.5 vCPU-hours."]}}